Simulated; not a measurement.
{"formula": "Al5P3Se3", "space_group": "Pmm2", "property": "orbital make-up of the electronic states", "method": {"name": "r²SCAN, with Löwdin's projections of the states", "program": "our DFT code", "known_error": "In our tests on 61 crystals, our DFT code and VASP agreed within 0.05 eV on a centre and 1 point on a share nine times in ten, but another choice of orbitals often changes a share by 10 to 60% of itself, and typically moves a centre by 0.1 eV, or by 0.3 for an early metal's d and 0.7 for a metal's p."}, "notes": ["Our DFT code projects the states on free atoms' orbitals, made orthogonal by Löwdin's method, and our own script averages over energy, so counts and shares are approximate.", "A shell's centre is the mean energy of the middle 80% of its filled states, over all its element's atoms, and its marks are the means around their 10% and 90% points. Its count includes its share of the bonds, so a formally empty shell has one too.", "Energies are from the valence-band top, and states are counted down to −17 eV. A shell may have gaps between its marks, so its centre is a mean and needn't be a level. Weight in a distant band can pull a mark far out, and the centre too.", "The shares of the highest filled and the lowest empty state are means over any states that are degenerate with them. Those within 0.3 eV can differ, since a flatter band nearby can outweigh that state.", "The rest of the states lies in shells that aren't named, such as most elements' outer s, or in no orbital, as between the atoms.", "These states are calculated without spin–orbit coupling, which would split Se 4p.", "The remaining notes are on the crystal's structure and ground state.", "The gap in r²SCAN is typically 20 to 30% too narrow, by our tests."], "structure": {"cell": {"a": 3.866, "b": 11.598, "c": 5.53}, "sites": [["Al", "1a", 0, 0, 0], ["Al", "2g", 0, 0.3379, 0.0051], ["Al", "2h", 0.5, 0.1642, 0.4965], ["P", "1c", 0.5, 0, 0.7499], ["P", "2g", 0, 0.1679, 0.2482], ["Se", "1b", 0, 0.5, 0.2512], ["Se", "2h", 0.5, 0.3387, 0.7344]], "relaxed_in": "r²SCAN", "starting_structure": "a calculated one, made by putting other elements into a structure from the Materials Project or the Crystallography Open Database and relaxing it with the learned potential PET-OMat"}, "values": {"filled_shells": {"Al 3p": {"electrons_per_atom": 1.7, "centre_eV": null, "lower_mark_eV": null, "upper_mark_eV": -2.1}, "P 3p": {"electrons_per_atom": 4.0, "centre_eV": -3.43, "lower_mark_eV": -6.1, "upper_mark_eV": -1.7}, "Se 4p": {"electrons_per_atom": 4.6, "centre_eV": -3.04, "lower_mark_eV": -5.8, "upper_mark_eV": -1.1}}, "shares_within_0.3_eV_of_the_valence_band_top_percent": {"Se 4p": 93, "Al 3p": 4, "P 3p": 1, "the rest": 2}, "shares_within_0.3_eV_of_the_conduction_band_bottom_percent": {"Al 3p": 60, "Se 4p": 5, "P 3p": 2, "the rest": 33}, "shares_of_the_highest_filled_state_percent": {"Se 4p": 95, "Al 3p": 3, "the rest": 2}, "shares_of_the_lowest_empty_state_percent": {"Al 3p": 64, "Se 4p": 4, "the rest": 31}}, "ground_state": {"method": "r²SCAN", "program": "our DFT code", "energy_above_hull_meV_per_atom": 5, "magnetic_order": "none"}, "notes_on_the_results": {"notes": ["Part of Al 3p lies far down, among the s bands, which pull its lower mark down to −12.6 eV, and can pull its centre too, which comes out at −5.61 eV, so neither is given as a value."]}, "run_times": {"this_property": ["Our DFT code, r²SCAN single point with density of states (11 atoms, 105 k-points, 700-point k-mesh for the density of states): 18 s on 16 vCPUs (AMD EPYC)."]}}